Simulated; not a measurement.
{"formula": "Rb2ZnF6", "space_group": "Fm-3m", "property": "band gap", "method": {"name": "HSE06, without phonons or spin–orbit coupling", "program": "dft", "known_error": "We have no test on such magnets, and in our tests on 44 magnetic insulators of 3d metals HSE06 missed the measured gap by 0.7 eV on average."}, "notes": ["Whether the gap is direct is judged in the zone of the magnetic cell, which is twice as large as the crystal's primitive cell and folds its bands.", "The remaining notes are on the crystal's structure and ground state.", "r²SCAN can choose the wrong magnetic order, or give one to a crystal that really has none."], "values": {"band_gap_eV": 2.08, "gap_type": "indirect", "least_direct_gap_eV": 2.17, "sizes_of_the_largest_moments_within_atomic_spheres_μB": {"Zn": 0.42, "F": 0.26}}, "structure": {"cell": {"a": 8.472}, "sites": [["Rb", "8c", 0.25, 0.25, 0.25], ["Zn", "4a", 0, 0, 0], ["F", "24e", 0.221, 0, 0]], "relaxed_in": "r²SCAN", "starting_structure": "a calculated one from the Alexandria database"}, "ground_state": {"method": "r²SCAN", "program": "dft", "energy_above_hull_meV_per_atom": 10, "band_gap_eV": 0.96, "magnetic_order": "antiferromagnetic"}, "run_times": {"this_property": ["HSE06 single point with band energies (18 atoms, 32 k-points, bands at 2 k-points, spin-polarised): 36 s on 16 vCPUs (Intel Xeon)."]}}